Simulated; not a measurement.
{"formula": "Ca2MgAu4Zn3", "space_group": "P-4m2", "property": "plasma frequency and Fermi velocity", "method": {"name": "r²SCAN", "program": "The DFT code and BoltzTraP2 26.3.1", "known_error": "In our tests on 28 metals, its plasma frequencies missed the measured ones by 13% in the median and were mostly too high, most of all in the magnets Fe and FeSn, at 1.7 and 2.6 times the measured."}, "notes": ["BoltzTraP2 interpolated the bands from 654 irreducible k-points. The sums over the Fermi surface are at 300 K, without spin–orbit coupling. The plasma frequency is Drude's, unscreened. All electrons are taken to have one mean free path λ, which isn't calculated. Correlations that make electrons heavier are left out."], "structure": {"cell": {"a": 4.301, "c": 11.1}, "sites": [["Ca", "2g", 0, 0.5, 0.2645], ["Mg", "1a", 0, 0, 0], ["Au", "1c", 0.5, 0.5, 0.5], ["Au", "1d", 0, 0, 0.5], ["Au", "2g", 0, 0.5, 0.8557], ["Zn", "1b", 0.5, 0.5, 0], ["Zn", "2g", 0, 0.5, 0.6295]], "relaxed_in": "r²SCAN", "starting_structure": "a calculated one from the Alexandria database"}, "values": {"plasma_frequency_eV": 5.37, "rms_fermi_velocity_1e5_m_per_s": 7.82, "resistivity_times_mean_free_path_1e-16_ohm_m2": 13.9, "lowest_plasma_frequency_eV": 4.76, "highest_plasma_frequency_eV": 5.65, "resistivity_times_mean_free_path_along_best_axis_1e-16_ohm_m2": 12.4, "resistivity_times_mean_free_path_along_worst_axis_1e-16_ohm_m2": 18.6}, "ground_state": {"method": "r²SCAN", "program": "dft", "energy_above_hull_meV_per_atom": 45, "magnetic_order": "none"}, "notes_on_the_results": {"notes": ["The plasma frequency is 5.65 eV in the ab plane and 4.76 along c, with a root mean square of 5.37. On their own k-mesh, these sums have 0.37 states per eV and atom at the Fermi level.", "The resistivity times λ is 12.4 × 10⁻¹⁶ Ω m² in the ab plane and 18.6 along c, with a harmonic mean of 13.9."]}, "run_times": {"this_property": ["r²SCAN single point with band energies (10 atoms, 256 k-points, bands at 50 k-points): 34 s on 4 vCPUs (AMD EPYC).", "r²SCAN single point with band energies, 6 runs (10 atoms, 256 k-points): from 15 s (bands at 105 k-points) to 42 s (bands at 320 k-points) on 16 vCPUs (AMD EPYC), summing to 3.0 min.", "BoltzTraP2, band interpolation and Boltzmann transport, 4 runs (10 atoms, 10 bands): from 9 s (50 irreducible k-points) to 13 s (654 irreducible k-points) on 4 vCPUs (Intel Xeon), summing to 45 s.", "Together these used 54 vCPU-minutes."]}}